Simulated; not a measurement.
{"material": "amorphous Zn₀.₆Ho₀.₄O₁.₂ on monolayer MoSe₂", "family": "amorphous insulators on monolayer channels", "design": {"channel": "MoSe2", "host": "Zn", "guest": "Ho", "share": 0.4, "nitrogen": 0}, "what": "band alignment of amorphous Zn₀.₆Ho₀.₄O₁.₂ and monolayer MoSe₂, as the mean of 15 stacks", "method": "A stack is periodic, with one perfect trigonal prismatic sheet of 12 formula units between the two faces of a film of the insulator. The film was melted and quenched alone by the learned potential PET-MAD, with every mass set to 25 u, and four hydrogens on each face, which extra anions balance (two H₂O in an oxide). Restraints kept it within 21 Å, the anions apart, and each hydrogen on an anion near its face. That potential, with D3's dispersion, laid the sheet on the film and set the stack's height. Then r²SCAN+rVV10 relaxed its atoms for up to about eight steps at Γ, and r²SCAN at one other k-point lined up the sheet and the film's middle by the potentials at their atoms. The insulator's edges are medians over 6 cells of the glass alone, which PET-MAD quenched and r²SCAN relaxed. They are from PBE0 with 1/ε∞ of exact exchange, in one snapshot of PET-MAD's zero-point and 300 K vibrations. The sheet is cut from the 2H crystal, as r²SCAN+rVV10 relaxes that. Its edges are the free sheet's in HSE06, each moved as spin–orbit coupling moves r²SCAN's. The code is our DFT code, but for the crystal, the spin–orbit shifts and the glass's ε∞, which are VASP's. The optical permittivity is from r²SCAN in VASP.", "check_against_measurements": {"summary": "This method failed its check, against 20 barriers for holes by photoemission on MoS₂ and WS₂ of one or more layers. A change of insulator was 1.31 eV off (root mean square), where 0.5 was allowed and predicting no change gives 1.28. The values were 1.0 eV off, and the worst, one each of TiO₂ and ZnO, 2.5 eV. Three changes of channel on silica were 0.95 eV off, against 0.57. Six conduction edges by internal photoemission were from 0.4 eV too low to 1.4 eV too high. These figures are from before hydrogen was tethered to the anions in the melt. The channel's gap, which the barrier for electrons subtracts, is unchecked, as are the density, the permittivity and the bonds.", "properties": {}}, "known_limit": "Where our DFT code holds a lanthanide's 4f shell in the core, it uses pslibrary's PAW files with an added f projector. That projector was set by agreement with VASP, so a repeat in VASP isn't wholly independent.", "caveats": ["The barriers rest on the dipoles of the film's faces, which the potential and the assumed amount of hydrogen set, and the standard errors leave that out. The potential feels no long-range field, and nothing keeps a film unpolarised. So a stack's barriers are for the film's middle, between faces whose own can differ by 2 eV. An insulator that is grown on a sheet may meet it quite differently, and its screening of the sheet's gap isn't included.", "A stack has a gap if r²SCAN gives it over 0.3 eV at its one k-point. The others are averaged in, and the mean is unsound if they are the majority.", "The learned potential treated Ho as Y. DFT has Ho with its 4f shell in the core, so the edges leave out any 4f levels.", "By our own rule, a cell is partly crystallised if its cations' strongest Bragg peak is over half a perfect crystal's. Glassy ones have 0.15 to 0.4 of it, and some lie between.", "The hybrid's gaps of these glasses can miss those of real films by about 2 eV either way. Silica's is 9.9 eV against a measured 8.9 (Afanas'ev and Stesmans, 2000).", "The quick quench leaves defects in some films, such as molecules of water, or silicon with under four anions."], "percent_of_stacks_with_a_gap": 100.0, "channel_gap_ev": 1.799, "values": {"electron_barrier_ev": 1.346, "hole_barrier_ev": 1.004, "insulator_gap_ev": 4.149, "density_g_cm3": 7.035, "optical_permittivity": 3.891}, "standard_errors_of_sampling": {"electron_barrier_ev": 0.066, "hole_barrier_ev": 0.073, "insulator_gap_ev": 0.07, "density_g_cm3": 0.074, "optical_permittivity": 0.048}, "standard_deviation_between_stacks_ev": 0.213, "with_the_glass_edges_from": {"r2scan": {"electron_barrier_ev": 0.746, "hole_barrier_ev": -0.111}, "hse06": {"electron_barrier_ev": 1.097, "hole_barrier_ev": 0.687}, "dielectric_dependent_pbe0_at_rest": {"electron_barrier_ev": 1.453, "hole_barrier_ev": 1.131}}, "partly_crystallised_but_counted_with_the_rest": {"stacks": "0 of 15", "cells_of_the_glass": "0 of 6"}, "estimate_for_four_sheets": {"how": "No such stack was calculated. Four free sheets' edges are placed by the potentials at their outermost sheet's atoms, in the monolayer's line-up. They are from a 6×6 k-mesh, which can widen the gap by about 0.1 eV.", "electron_barrier_ev": 1.385, "hole_barrier_ev": 1.225, "channel_gap_ev": 1.539}, "definitions": "The barrier for holes is the channel's valence edge less the insulator's, and that for electrons is the insulator's conduction edge less the channel's. By our own rule, the glass's valence edge passes over one filled level for every 20 anions, which in oxides usually puts it 0.2 to 0.7 eV under the highest, and with nitrogen can put it further. Its conduction edge passes over up to as many empty levels that are spread over fewer than ten atoms.", "run_times": ["r²SCAN and HSE06 on the channel in our DFT code, 2 runs (3 to 12 atoms): 10 to 58 s each on 16 vCPUs (AMD EPYC).", "melt, quench and vibrations of the glass with PET-MAD, 6 runs (121 atoms): 2,553 to 4,402 s each on 4 vCPUs (AMD EPYC).", "r²SCAN relaxation of the glass in our DFT code, 6 runs (121 atoms): 184 to 1,174 s each on 16 vCPUs (AMD EPYC, Intel Xeon).", "levels of the glass in our DFT code, once with HSE06 and twice with dielectric-dependent PBE0, 6 runs (121 atoms): 358 to 782 s each on 16 vCPUs (AMD EPYC, Intel Xeon).", "melt and quench of the film with PET-MAD, 16 runs (155 atoms): 1,091 to 3,408 s each on 4 vCPUs (AMD EPYC, Intel Xeon).", "relaxation of the sheet on the film with PET-MAD and D3, 16 runs (191 atoms): 357 to 1,257 s each on 4 vCPUs (AMD EPYC).", "r²SCAN+rVV10 relaxation of the stack in our DFT code, 15 runs (191 atoms): 108 to 207 s each on 16 vCPUs (AMD EPYC, Intel Xeon).", "r²SCAN+rVV10 relaxation of the stack in our DFT code, with no result as it stopped with an error, 2 runs: 289 to 311 s each on 16 vCPUs (AMD EPYC)."]}